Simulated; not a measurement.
{"material": "amorphous Ge₄₀S₃₂Se₂₈", "nominal_atomic_percent": {"Ge": 40.0, "S": 32.0, "Se": 28.0}, "how_its_cells_were_made": "A learned potential (a NEP) cooled 6 melts of about 100 atoms (starting temperature 1200 K) at 0.7 K/ps, under 0.3 GPa, and another, PET-MAD, annealed them. VASP, in r²SCAN+rVV10 without spin, then relaxed each glass's atoms and volume at 0 K. The melts were cooled under a load, which was chosen to bring six trial glasses near their measured densities. So fast a quench leaves more disorder than a real glass has, and the composition may really crystallise or unmix.", "cells": 6, "density": {"method": "The volume that VASP's r²SCAN+rVV10 gave after the learned potential's quench.", "known_error": "It was about 4% under the measured density in 32 chalcogenide glasses and films.", "g_per_cm3": 3.85}, "thermal_conductivity": {"method": "Calculated by the harmonic theory of Allen and Feldman, in r²SCAN+rVV10 without spin, by our plane-wave PAW DFT code. That relaxed each cell's atoms again at its volume, to 0.003 eV/Å, and found its force constants by perturbation theory, at 300 eV and Γ. They were interpolated to 4×4×4 wavevectors, with the long-ranged forces of the Born charges. A mode's diffusivity sums its couplings to the others by the heat flux, and we gave that sum's delta function a Gaussian's standard deviation of 0.49 to 0.51 meV, which is four spacings of the lower half of the modes. The modes have Bose–Einstein statistics, and the structure is frozen at every temperature. Anharmonicity, the long free paths of sound waves, any electrons' heat and a film's interfaces are left out.", "known_error": "It usually reads low, and it failed its check on changes. For about 35 chalcogenide glasses and films at room temperature, it gave a median of about 0.75 of the measured value, and 0.6 to 1.15 for eight in ten. Most bulk selenides read about 0.7, as did Ge₂Sb₂Te₅, the best-measured film, while one laboratory's films and two Te-rich glasses mostly read high. It followed the changes among bulk Ge–Ga–Se glasses, but among like tellurides it did worse than assuming none. Other temperatures are unchecked, and many such glasses soften or crystallise below 600 K.", "numerical_tests": "In tests on about ten chalcogenide cells, another k-point moved the value at 300 K by up to 4%, and the recommended 500 eV by about 1% at most. Leaving out the Born charges' forces lowered it by 2 to 6%. VASP's force constants, with our own sum, gave 7% more in one cell. Twice the atoms moved GeSe₂'s by −1 ± 3%.", "at_300_k_w_per_m_k": 0.201, "its_standard_error_over_the_cells": 0.006, "by_cell_at_300_k_w_per_m_k": {"1": 0.197, "2": 0.196, "3": 0.199, "4": 0.228, "5": 0.193, "6": 0.191}, "thermal_diffusivity_at_300_k_mm2_per_s": 0.139, "by_temperature_w_per_m_k": {"100 K": 0.17, "150 K": 0.186, "200 K": 0.194, "250 K": 0.198, "300 K": 0.201, "400 K": 0.203, "500 K": 0.204, "600 K": 0.205}}, "minimum_thermal_conductivity": {"method": "Cahill and Pohl's formula, for comparison, with the speeds of sound from Voigt's averages of VASP's r²SCAN+rVV10 elastic constants. For those a learned potential proposed how the ions follow a strain.", "known_error": "It reads high. For about 35 chalcogenides, the value at 300 K was a median 1.3 times the measured one, and 1.1 to 2.1 for eight in ten. Such cells' Young's moduli average about 14% under the measured ones, so the speeds are probably a little low.", "longitudinal_and_transverse_speeds_km_per_s": [2.83, 1.58], "at_300_k_w_per_m_k": 0.37, "at_high_temperature_w_per_m_k": 0.38}, "thermodynamics": {"method": "Our harmonic sums over the same r²SCAN+rVV10 modes of our DFT code, at constant volume.", "known_error": "They weren't checked against measurements. They leave out anharmonicity, expansion, the glass transition and the configurational entropy.", "heat_capacity_j_per_g_k": {"100 K": 0.246, "150 K": 0.308, "200 K": 0.342, "250 K": 0.362, "300 K": 0.374, "400 K": 0.387, "500 K": 0.394, "600 K": 0.397}, "vibrational_entropy_at_300_k_j_per_k_and_mole_of_atoms": 35.4, "zero_point_energy_mev_per_atom": 33.8}, "vibrations": {"method": "Our sums over the same harmonic r²SCAN+rVV10 modes and Allen–Feldman diffusivities of our DFT code, with the cells pooled. A participation ratio is 1 where all atoms share a mode's energy equally.", "known_error": "They weren't checked against measurements. In four cells of various glasses, VASP's wavenumbers agreed within about 5 cm⁻¹ (root mean square). So small a cell describes the lowest band poorly, and overstates a localised mode's participation ratio.", "columns": ["per cent of the modes", "their mean diffusivity in mm²/s", "per cent of the conductivity at 300 K", "their mean participation ratio at Γ", "per cent of the infrared intensity at Γ, by the Born charges of every cell"], "by_wavenumber_per_cm": {"0 to 50": [9.6, 0.415, 30.8, 0.41, 1.1], "50 to 100": [21.7, 0.219, 36.6, 0.45, 5.0], "100 to 150": [18.3, 0.131, 18.1, 0.38, 8.7], "150 to 200": [10.9, 0.062, 5.0, 0.21, 8.9], "200 to 250": [10.0, 0.036, 2.6, 0.14, 15.2], "250 to 300": [10.8, 0.042, 3.1, 0.14, 18.2], "300 to 350": [7.1, 0.033, 1.5, 0.08, 17.2], "350 to 400": [8.2, 0.038, 1.9, 0.09, 19.4], "400 to 450": [3.4, 0.021, 0.4, 0.06, 6.3]}}, "dielectric_response": {"method": "Perturbation theory in r²SCAN+rVV10 by our DFT code, on one shifted k-point, with the ions' part from the harmonic modes at Γ. One soft mode can dominate that part in a cell, so these are medians over every cell.", "known_error": "These weren't checked against measurements, and defect levels in a quenched cell's gap can inflate them. In 99 chalcogenide cells the electronic constant was a median 6% above that of a method in VASP, and the static one 9%. In cells 2, 3, 4, 5 and 6, the program warned that the k-points may be too few for this response.", "electronic_dielectric_constant": 7.3, "static_dielectric_constant": 12.9, "mean_born_charges_e": {"Ge": 2.41, "S": -1.74, "Se": -1.48}}, "run_times": ["r²SCAN+rVV10 relaxation, perturbation theory with a field and Allen–Feldman sums in our DFT code, 6 runs (100 atoms): 730 to 772 s each on 16 vCPUs (AMD EPYC)."]}